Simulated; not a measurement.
{"reaction": "SiBr4 + HF → SiFBr3 + HBr", "what": "Exchange of Br in silicon tetrabromide with HF, in the gas", "about": "Each species is calculated as one uncharged molecule in vacuum, in its lowest form found, whatever its form in a real solid, liquid or vapour. Molecules are chosen to fill series, and some have never been made.", "series": ["Exchange of Br in MBr4 with HF, in the gas", "Exchange of X in SiX4 with HF, in the gas", "Exchange of Br in SiBr4 with a co-reactant, in the gas"], "method": {"program": "The DFT code, in Gaussian basis sets, with all electrons and scalar relativity (X2C).", "structures": "Shapes, conformers and spins were searched with the learned potential OrbMol-v2. The lowest few of each spin were then relaxed in PBE0-D3(BJ), which also gave the harmonic vibrations. That used x2c-TZVPPall on C and H, and the energies' basis on other atoms.", "energies": "Single points on those structures, each with a search for lower electronic states, in x2c-TZVPPall (quadruple zeta from K on) with added diffuse functions, and with no counterpoise correction. Open shells are unrestricted, and so is a singlet where that lowers it. Each species has the spin that is lowest in ωB97M-V, which is the main method. ωB97M(2) is a double hybrid.", "CCSD(T)": "On restricted Hartree–Fock orbitals, in x2c-TZVPPall, plus MP2's change on going to x2c-QZVPPall with added diffuse functions. Hf to Hg instead have cc-pwCVTZ-PP and cc-pwCVQZ-PP, with core potentials. The valence is correlated, with any shells just under it, and the rest is frozen. It isn't extrapolated to a complete basis.", "thermal_terms": "An ideal gas at 1 bar, of rigid rotors with PBE0-D3(BJ)'s unscaled harmonic vibrations. The entropy of modes under about 100 cm⁻¹ is damped by Grimme's formula. Only one conformer counts, so entropies and free energies of floppy molecules are rough. All the methods share these terms, and the spin–orbit shift.", "charges_and_bond_orders": "Intrinsic charges and spin populations come from the DFT code's own form of intrinsic atomic orbitals, and bond orders are Wiberg–Mayer indices in similar orbitals.", "spin_orbit_coupling": "Only degenerate radicals' first-order lowering is counted, from their PBE0 orbitals, or for a free atom from the DFT code's built-in PBE atom."}, "check_against_measurements": "On 30 measured exchange enthalpies (nearly all the mean, per ligand, of replacing all of a centre's halides, methyls or hydrides with HF or water), ωB97M-V is off by a mean of 5 kJ/mol (11%), and passes the marks that were set beforehand. Its changes between like molecules are 19% off, and 58 of the 58 clear ones have the right sign. The other methods' mean errors are PBE0-D3(BJ) 15% on 32, r²SCAN-D4 10% on 32, ωB97M(2) 9.7%, CCSD(T) 7.6%. Cases that the two ωB97M functionals were probably fitted to don't count for those.", "check_of_the_search": "Of 139 random reactions that were searched again, with 2.5 times the effort and other random starts, 0 of 263 species and 2 of 32 saddles came out over 4 kJ/mol lower. The largest fall in a barrier was 41 kJ/mol (13%). The reaction enthalpies moved by a mean of 0.1 kJ/mol (0.04%). That leaves out 1 whose repeat hadn't ended.", "products_less_reactants": {"enthalpy_at_298_K_kJ_per_mol": {"ωB97M-V": -54.4, "PBE0-D3(BJ)": -42.1, "r²SCAN-D4": -56.5, "ωB97M(2)": -51.4, "CCSD(T)": -53.9}, "agreement": "The 5 values agree on its sign. They span 14 kJ/mol, or 26% of ωB97M-V's.", "its_parts_kJ_per_mol": {"ωB97M-V electronic energy": -48.3, "spin–orbit shift": 0.0, "PBE0-D3(BJ) zero-point energy": -4.3, "heating to 298 K": -1.8}, "PBE0-D3(BJ)_entropy_at_298_K_J_per_mol_K": 16, "ωB97M-V_Gibbs_energy_at_1_bar_kJ_per_mol": {"298 K": -59, "500 K": -63, "700 K": -67}, "D3(BJ)_dispersion's_part_of_PBE0's_value_kJ_per_mol": 6.6}, "barrier": {"path": "One step, in the reactant's spin, in which one molecule of the co-reactant binds to the centre, and passes a hydrogen to the leaving ligand's donor atom. No other mechanism was searched, and one may be faster. Any complex of the two reactants isn't calculated here. Where a Lewis acid meets a base such as NH3 or H2O, the barrier from their complex can be higher by 100 kJ/mol or more.", "search": "It's the lowest found in 16 tries with the learned potential OrbMol-v2, refined in PBE0-D3(BJ). It was followed downhill to both sides in PBE0-D3(BJ) too.", "check_against_measurements": "This kind of step is unchecked, as the check had no such case. A check on 9 measured activation energies (of β-hydride elimination from alkyls of B, Al and Ga, and of the decay of SiH4, Si2H6 and GeH4) missed its marks, as only 5 gave a saddle in PBE0. With ωB97M-V added for such saddles, 9 of the same cases give one, and ωB97M-V is off by a mean of 10 kJ/mol (6.3%), and most on Si2H6, whose saddle lies under its products. Its changes between like molecules are 83% off, and too few are clear for a verdict.", "from_the_separate_reactants_to_the_saddle_without_tunnelling": {"enthalpy_at_298_K_kJ_per_mol": {"ωB97M-V": 122.0, "PBE0-D3(BJ)": 120.4, "r²SCAN-D4": 111.8, "ωB97M(2)": 130.7, "CCSD(T)": 134.5}, "agreement": "The 5 values agree on its sign. They span 23 kJ/mol, or 19% of ωB97M-V's.", "its_parts_kJ_per_mol": {"ωB97M-V electronic energy": 126.2, "spin–orbit shift": 0.0, "PBE0-D3(BJ) zero-point energy": 0.8, "heating to 298 K": -5.0}, "PBE0-D3(BJ)_entropy_at_298_K_J_per_mol_K": -122, "ωB97M-V_Gibbs_energy_at_1_bar_kJ_per_mol": {"298 K": 159, "500 K": 184, "700 K": 210}, "D3(BJ)_dispersion's_part_of_PBE0's_value_kJ_per_mol": -5.7}, "saddle_in_PBE0-D3(BJ)": {"imaginary_wavenumber_cm⁻¹": 197, "breaking": [{"bond": "F–H", "length_Å": 1.028, "order": 0.48}, {"bond": "Si–Br", "length_Å": 2.528, "order": 0.53}], "forming": [{"bond": "Br–H", "length_Å": 1.844, "order": 0.33}, {"bond": "Si–F", "length_Å": 1.924, "order": 0.32}], "moving_hydrogen's_intrinsic_charge_e": 0.4, "centre's_intrinsic_charge_e": 0.97, "atoms_Å": "Si 0.000 0.000 0.000; Br 0.852 -2.160 0.998; Br -0.268 1.571 -1.578; Br 1.025 1.185 1.547; Br -2.093 -0.593 0.327; F 1.008 -0.919 -1.356; H 1.233 -1.718 -0.751"}}, "rates": {"method": "Transition-state theory for this one path, with no tunnelling or recrossing, for a free precursor molecule in 100 Pa of the co-reactant. It's capped where the step or its reverse would outrun the collisions of hard spheres 5 Å across. Where the two bind by over about 90 kJ/mol, most of the precursor can be held as their complex, and reacts more slowly than this. It's the forward rate alone, in the high-pressure limit, so a small molecule at a reactor's pressure can be far slower, and a surface far faster. The rates aren't checked against measurements, and an error of 10 kJ/mol changes one 8-fold at 300 °C. The methods share their entropies, whose error can be tenfold too, and isn't in the spread.", "200 °C": {"log10_of_the_rate_per_s": {"ωB97M-V": -10.0, "PBE0-D3(BJ)": -9.8, "r²SCAN-D4": -8.8, "ωB97M(2)": -10.9, "CCSD(T)": -11.3}, "spread_across_methods_in_powers_of_ten": 2.5, "in_ωB97M-V": {"set_by": "the saddle", "ΔH_kJ_per_mol": 121, "log10_of_the_prefactor_of_exp(−ΔH/RT)_per_s": 3.4}}, "300 °C": {"log10_of_the_rate_per_s": {"ωB97M-V": -7.6, "PBE0-D3(BJ)": -7.4, "r²SCAN-D4": -6.6, "ωB97M(2)": -8.4, "CCSD(T)": -8.7}, "spread_across_methods_in_powers_of_ten": 2.1, "in_ωB97M-V": {"set_by": "the saddle", "ΔH_kJ_per_mol": 121, "log10_of_the_prefactor_of_exp(−ΔH/RT)_per_s": 3.4}}, "400 °C": {"log10_of_the_rate_per_s": {"ωB97M-V": -5.9, "PBE0-D3(BJ)": -5.8, "r²SCAN-D4": -5.1, "ωB97M(2)": -6.6, "CCSD(T)": -6.9}, "spread_across_methods_in_powers_of_ten": 1.8, "in_ωB97M-V": {"set_by": "the saddle", "ΔH_kJ_per_mol": 121, "log10_of_the_prefactor_of_exp(−ΔH/RT)_per_s": 3.5}}}, "species": [{"species": "SiBr4", "name": "silicon tetrabromide", "formula": "Br4Si", "spin": "singlet", "starts_relaxed": {"by the learned potential": 16, "by DFT, until clearly higher": 3}, "in_PBE0-D3(BJ)": {"bonds_to_the_centre": [{"ligand": "Br", "count": 4, "distances_Å": {"Si–Br": 2.192}, "bond_order": 0.93, "relaxed_force_constant_N_per_m": 240, "ligand's_intrinsic_charge_e": -0.21}], "angles_degrees": {"Br–Si–Br": [109, 110]}, "centre's_charge_e": {"intrinsic": 0.84, "Bader": 2.66}, "dipole_moment_D": 0.0, "highest_filled_level_eV": -8.65, "orbital_gap_eV": 6.9, "zero_point_energy_kJ_per_mol": 13.7, "entropy_at_298_K_J_per_mol_K": 375, "strongest_harmonic_infrared_bands_[cm⁻¹,km/mol]": [[133, 3], [494, 386]], "atoms_Å": "Si 0.000 0.000 0.000; Br 0.519 -2.128 0.085; Br 0.071 0.687 -2.080; Br 1.431 1.149 1.199; Br -2.022 0.291 0.794"}}, {"species": "HF", "name": "hydrogen fluoride", "formula": "HF", "smiles": "F", "spin": "singlet"}, {"species": "SiFBr3", "name": "tribromofluorosilane", "formula": "Br3FSi", "spin": "singlet", "starts_relaxed": {"by the learned potential": 16, "by DFT, until clearly higher": 3}, "in_PBE0-D3(BJ)": {"bonds_to_the_centre": [{"ligand": "F", "count": 1, "distances_Å": {"Si–F": 1.579}, "bond_order": 0.65, "relaxed_force_constant_N_per_m": 557, "ligand's_intrinsic_charge_e": -0.54}, {"ligand": "Br", "count": 3, "distances_Å": {"Si–Br": 2.181}, "bond_order": 0.96, "relaxed_force_constant_N_per_m": 252, "ligand's_intrinsic_charge_e": -0.22}], "angles_degrees": {"Br–Si–Br": [111], "Br–Si–F": [108]}, "centre's_charge_e": {"intrinsic": 1.19, "Bader": 2.87}, "dipole_moment_D": 0.71, "highest_filled_level_eV": -8.74, "orbital_gap_eV": 7.35, "zero_point_energy_kJ_per_mol": 18.4, "entropy_at_298_K_J_per_mol_K": 366, "strongest_harmonic_infrared_bands_[cm⁻¹,km/mol]": [[220, 12], [314, 2], [520, 380], [918, 118]], "atoms_Å": "Si 0.000 0.000 0.000; F 1.148 -0.878 -0.637; Br 0.732 2.048 0.170; Br -0.470 -0.822 1.965; Br -1.736 -0.098 -1.318"}}, {"species": "HBr", "name": "hydrogen bromide", "formula": "HBr", "smiles": "Br", "spin": "singlet"}], "run_times": ["search over shapes, conformers and spins, with the learned potential OrbMol-v2, 4 runs (2 to 5 atoms): 10 to 16 s each on 4 vCPUs (AMD EPYC).", "PBE0-D3(BJ) relaxations and vibrations, in the DFT code, 4 runs (2 to 5 atoms): 4 to 494 s each on 4 vCPUs (AMD EPYC).", "single points in four functionals, with PBE0's charges and bond orders, in the DFT code, 4 runs (2 to 5 atoms): 9 to 118 s each on 4 vCPUs (AMD EPYC).", "CCSD(T) in a triple-zeta basis, and MP2 in a quadruple-zeta one, in the DFT code, 3 runs (5 to 7 atoms): 40 to 108 s each on 16 vCPUs (AMD EPYC).", "CCSD(T) in a triple-zeta basis, and MP2 in a quadruple-zeta one, in the DFT code, 2 runs (2 atoms): 3 s each on 4 vCPUs (AMD EPYC).", "search for the saddle point, with the learned potential OrbMol-v2 (7 atoms): 77 s on 4 vCPUs (AMD EPYC).", "PBE0-D3(BJ) saddle search and vibrations, in the DFT code (7 atoms): 530 s on 8 vCPUs (AMD EPYC).", "single points in four functionals, with PBE0's charges and bond orders, in the DFT code (7 atoms): 92 s on 8 vCPUs (AMD EPYC)."]}